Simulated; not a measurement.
{"formula": "YTaCo4B4", "space_group": "P4/mmm", "property": "orbital make-up of the electronic states", "method": {"name": "r²SCAN, with Löwdin's projections of the states", "program": "our DFT code", "known_error": "In our tests on 61 crystals, our DFT code and VASP agreed within 0.05 eV on a centre and 1 point on a share nine times in ten, but another choice of orbitals often changes a share by 10 to 60% of itself, and typically moves a centre by 0.1 eV, or by 0.3 for an early metal's d and 0.7 for a metal's p."}, "notes": ["Our DFT code projects the states on free atoms' orbitals, made orthogonal by Löwdin's method, and our own script averages over energy, so counts and shares are approximate.", "A shell's centre is the mean energy of the middle 80% of its filled states, over all its element's atoms, and its marks are the means around their 10% and 90% points. Its count includes its share of the bonds, so a formally empty shell has one too.", "Energies are from the Fermi level, and states are counted down to −12 eV, or −17 for Y 4d, Ta 5d and B 2p. A shell may have gaps between its marks, so its centre is a mean and needn't be a level. Weight in a distant band can pull a mark far out, and the centre too.", "Densities of states are of both spins, and are converged to about 5%, except beside narrow peaks and in dips. Those at the Fermi level are averaged over about 0.1 eV, so beside a steep edge they take in its tail.", "The rest of the states lies in shells that aren't named, such as most elements' outer s, or in no orbital, as between the atoms. Most metals' empty p shells aren't projected on, so their neighbours' counts and shares take in part of that weight.", "The d shell of Y is wide enough to take in part of the neighbours' states, so its weight in the filled states and at the Fermi level can be too high.", "These states are calculated without spin–orbit coupling, which would split Ta 5d.", "The remaining notes are on the crystal's structure and ground state.", "r²SCAN puts the magnetic metals Cr, Fe and Co too low in energy beside many of their compounds, so one that has been made can seem unstable, most of all where that element is among its competing phases."], "structure": {"cell": {"a": 3.449, "c": 8.882}, "sites": [["Y", "1a", 0, 0, 0], ["Ta", "1d", 0.5, 0.5, 0.5], ["Co", "4i", 0, 0.5, 0.2695], ["B", "2g", 0, 0, 0.3951], ["B", "2h", 0.5, 0.5, 0.161]], "relaxed_in": "r²SCAN", "starting_structure": "a calculated one, made by putting other elements into a structure from the Materials Project or the Crystallography Open Database and relaxing it with the learned potential PET-OMat"}, "values": {"filled_shells": {"Y 4d": {"electrons_per_atom": 2.1, "centre_eV": -3.02, "lower_mark_eV": -7.8, "upper_mark_eV": -0.4}, "Ta 5d": {"electrons_per_atom": 3.8, "centre_eV": -3.61, "lower_mark_eV": -8.0, "upper_mark_eV": -0.6}, "Co 3d": {"electrons_per_atom": 7.8, "centre_eV": -2.35, "lower_mark_eV": -4.8, "upper_mark_eV": -0.7}, "B 2p": {"electrons_per_atom": 2.6, "centre_eV": -3.9, "lower_mark_eV": -7.0, "upper_mark_eV": -1.4}}, "states_at_the_fermi_level_per_eV_per_atom": 0.51, "mean_states_per_eV_per_atom_in_ranges_from_the_fermi_level": {"−1.5 to 0 eV": 0.9, "−0.3 to 0 eV": 0.56, "0 to 0.3 eV": 0.43, "0 to 1.5 eV": 0.49}, "shares_at_the_fermi_level_percent": {"Co 3d": 58, "Ta 5d": 17, "B 2p": 12, "Y 4d": 8, "the rest": 6}, "states_at_the_fermi_level_per_eV_per_atom_of_its_element": {"Y 4d": 0.39, "Ta 5d": 0.88, "Co 3d": 0.73, "B 2p": 0.15}}, "ground_state": {"method": "r²SCAN", "program": "our DFT code", "energy_above_hull_meV_per_atom": 40, "magnetic_order": "none"}, "notes_on_the_results": {"notes": ["Within 1.5 eV of the Fermi level the density of states, per eV and atom and averaged over about 0.1 eV, is highest (1.35) at −1.35 eV. Within 1.5 eV of the Fermi level it is lowest (0.27) at +0.55 eV."]}, "run_times": {"this_property": ["Our DFT code, r²SCAN single point with density of states (10 atoms, 400 k-points, 2,888-point k-mesh for the density of states): 14 s on 16 vCPUs (AMD EPYC)."]}}